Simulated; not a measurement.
{"material": "amorphous SiO₂/largely crystalline HfO₂ with an oxide layer of 75% Ta and 25% P", "family": "dipole layers between amorphous silica and largely crystalline hafnia", "design": {"dopant": "Ta", "codopant": "P", "share": 25}, "added_cations_1e14_per_cm2": {"P": 1.81, "Ta": 5.44}, "method": "Learned potentials made this structure. NEP89 quenched the two films, and PET-MAD relaxed them, and then, with every mass set to 25 u, melted the middle of the stack at 5000 K, held it at 3200 K for 4.5 ps, cooled it to 1400 K in 9 ps and then to 100 K, and relaxed it. r²SCAN at 500 eV (PAW, Γ point, dipole correction) then relaxed it for up to 12 steps, towards 0.12 eV/Å. Atoms tagged 0 stayed where the potentials put them, and those tagged 2 moved as one body. The undoped stacks' and crystalline oxides' values were calculated beforehand in the DFT code, with the same PAW files. A threshold shift is the vacuum step of a blank, which is the same stack with a layer of HfO₂, less this stack's. In trials with P alone, no chain of bonds joined the silica to the hafnia in 3 of 16 cells. The shift of such a cell is that of two separate faces with the oxide between them, and not of a bonded gate stack.", "check_against_measurements": "This method missed its check: for six elements, differences between mean shifts were 0.32 V off, where 0.25 was allowed and predicting no change gives 0.44. That supports a large change's direction, and not its size. The other quantities are unchecked.", "limits": "There is no silicon channel, gate metal or fixed charge, and the layer was put at the interface by hand. The potentials have no explicit long-range electrostatics. PET-MAD's energies favour large dipoles more than r²SCAN's do, so it probably exaggerates differences between layers. The slab's free faces can set its gap. The melt's height is fixed by an assumed volume for each oxide, which the added thickness mostly repeats.", "note": "This is one small glass. Its step scatters from glass to glass by 0.6 to 1.2 V, depending on the layer, so only the mean of many is a prediction. A state's shares are as the DFT code divides it among the atoms, and another division would give other shares.", "zero_of_the_shifts": "The blank only adds HfO₂ to HfO₂, which should shift nothing, yet its vacuum step lies 0.26 ± 0.05 V from that of the stack with no layer, for an unknown cause. So the zero of these shifts is unsure by about that much, and those from the blank were mostly more negative than the measured ones. This layer's mean shift is negative from the blank and positive from the stack with no layer, so the calculation doesn't show which way it moves a threshold.", "threshold_shift_of_all_cells_V": {"mean": -0.209, "standard_error": 0.077, "cells": 125, "mean_from_the_stack_with_no_layer": 0.042}, "r2SCAN": {"vacuum_step_hafnia_less_silica_eV": -1.903, "slab_gap_eV": 4.272, "highest_filled_state_shares": {"O": 0.95, "Si": 0.0, "Hf": 0.04, "Ta": 0.0, "P": 0.0}, "lowest_empty_state_shares": {"O": 0.39, "Si": 0.0, "Hf": 0.54, "Ta": 0.06, "P": 0.0}, "threshold_shift_V": 0.319, "largest_force_left_eV_per_angstrom": 0.101, "dopants": {"P": {"effective_coordination_number": 3.99, "oxygen_bond_angstrom": 1.539, "share_of_its_oxygens_on_Si": 0.0, "share_of_its_oxygens_on_Hf": 0.75}, "Ta": {"effective_coordination_number": 4.95, "oxygen_bond_angstrom": 1.928, "share_of_its_oxygens_on_Si": 0.24, "share_of_its_oxygens_on_Hf": 0.52}}, "Si_O_Si_bridges": 45, "oxygens_on_one_Si": 6, "O_O_bonds": 0}, "structure_from_the_learned_potentials": {"cell_angstrom": [10.5, 10.5, 30.0], "elements": "O O Si O O O O Si O O O Si O O O Si O Si Si O O O O O O O Si O Si Si O O O Si O O Si O Si O Si O O O O Si O O Si O Si O O O O Si O O Si O O Si Si O O Si Si O Si Si O O O Hf O Hf O Hf Hf Hf Hf Hf O O O O O Hf O O O O O O O Hf O Hf O Hf O Hf O O Hf O Hf O Hf O O O Hf O O O O Hf O O O O O Hf O Hf Hf O O O Hf O Hf O O O O Hf O Hf O O O O O O Ta O O Ta Ta Ta O O O O O O O P O P O O O Ta O O O O Ta O", "tags": "0111011001111001111101001101100101010000011001100000110001111011000011011112221212222212111212112221222111221211112221221212112112111111222221211111111111111111111111111111", "positions_angstrom": [[8.967, 6.445, 8.302], [6.952, 3.008, 13.289], [8.558, 3.084, 13.616], [5.015, 6.974, 9.672], [9.405, 0.626, 8.188], [9.791, 6.742, 11.918], [9.136, 4.826, 10.384], [9.169, 3.607, 6.433], [5.308, 5.463, 5.474], [4.369, 5.031, 11.912], [7.085, 0.433, 13.055], [0.773, 7.221, 12.437], [1.787, 9.59, 15.296], [7.286, 8.563, 8.065], [1.901, 3.538, 7.714], [8.642, 0.385, 12.51], [8.692, 0.185, 10.876], [2.101, 4.396, 9.098], [9.734, 10.383, 9.641], [2.715, 9.25, 9.568], [4.008, 9.13, 7.554], [3.72, 4.656, 9.173], [6.119, 5.39, 7.906], [0.86, 5.498, 8.975], [5.53, 9.513, 10.627], [5.518, 5.904, 14.125], [3.455, 10.267, 8.55], [7.141, 5.502, 11.981], [1.95, 9.818, 10.864], [6.698, 5.622, 6.355], [3.082, 10.198, 5.392], [0.695, 0.212, 10.307], [2.336, 0.606, 7.726], [6.037, 1.7, 12.958], [7.866, 4.524, 6.008], [9.274, 1.85, 12.851], [9.377, 0.523, 6.561], [7.292, 7.122, 5.999], [1.704, 3.716, 6.112], [3.676, 7.601, 5.259], [1.979, 0.696, 6.131], [9.476, 9.802, 13.376], [5.513, 7.455, 12.108], [3.804, 6.419, 7.438], [4.608, 0.813, 9.072], [2.744, 4.69, 11.953], [5.502, 1.615, 11.418], [8.884, 2.026, 6.108], [8.414, 7.812, 8.976], [9.402, 3.874, 8.018], [4.685, 5.792, 8.63], [0.396, 0.261, 5.983], [2.032, 3.927, 10.672], [2.589, 3.626, 13.162], [2.661, 4.949, 5.549], [9.754, 5.168, 8.923], [0.123, 4.007, 5.75], [9.195, 4.46, 13.074], [5.64, 5.891, 12.512], [1.89, 6.052, 12.224], [7.498, 7.652, 10.327], [7.172, 8.71, 6.431], [8.777, 5.45, 11.842], [3.216, 0.24, 11.436], [8.358, 9.813, 6.062], [4.127, 9.036, 5.938], [3.829, 6.07, 5.856], [2.122, 2.226, 5.555], [5.91, 7.943, 10.622], [4.717, 0.419, 10.697], [5.762, 9.239, 5.765], [9.664, 8.788, 9.289], [7.24, 5.345, 16.469], [7.55, 3.088, 19.402], [3.971, 8.981, 17.314], [3.948, 9.396, 23.207], [0.446, 5.515, 24.686], [2.195, 1.56, 24.31], [3.723, 7.298, 18.376], [7.443, 4.152, 23.217], [5.704, 5.841, 20.626], [2.196, 6.812, 24.315], [9.186, 5.562, 22.735], [7.448, 7.96, 24.741], [9.183, 0.312, 22.723], [0.445, 7.958, 24.737], [9.9, 8.305, 16.398], [0.445, 4.149, 23.212], [7.376, 9.488, 21.083], [6.152, 9.979, 18.759], [1.892, 0.455, 18.377], [5.698, 8.282, 22.926], [0.382, 1.301, 20.502], [2.194, 5.561, 22.731], [0.321, 4.156, 21.08], [9.007, 6.547, 16.662], [7.443, 2.707, 24.739], [7.445, 9.398, 23.207], [9.192, 3.036, 22.923], [9.144, 5.639, 20.544], [9.194, 8.282, 22.923], [0.444, 9.397, 23.208], [7.44, 0.265, 24.681], [9.228, 4.145, 19.154], [7.487, 8.2, 19.212], [7.492, 6.845, 20.826], [9.191, 1.562, 24.309], [5.694, 3.036, 22.925], [2.08, 0.032, 20.299], [5.697, 5.564, 22.733], [2.419, 8.54, 19.505], [4.872, 3.63, 15.71], [0.467, 3.025, 19.49], [7.638, 1.44, 20.525], [3.947, 0.262, 24.68], [2.197, 3.033, 22.92], [0.446, 2.705, 24.732], [9.232, 0.13, 20.533], [5.692, 0.313, 22.721], [3.946, 7.957, 24.737], [7.431, 4.282, 21.128], [2.196, 8.282, 22.923], [8.75, 6.671, 18.63], [5.697, 6.811, 24.319], [2.376, 4.498, 15.697], [2.756, 0.109, 16.692], [5.693, 1.558, 24.31], [0.26, 6.712, 20.456], [3.978, 10.022, 21.023], [0.437, 0.265, 24.68], [5.827, 0.272, 20.586], [7.363, 0.357, 16.305], [1.947, 7.294, 20.98], [8.999, 9.495, 19.028], [6.288, 4.761, 19.039], [0.579, 9.369, 21.135], [7.442, 5.515, 24.697], [9.194, 6.813, 24.319], [3.942, 2.705, 24.739], [3.946, 4.149, 23.214], [2.192, 0.31, 22.727], [9.309, 1.847, 18.387], [3.945, 5.515, 24.689], [3.544, 6.347, 20.285], [4.913, 6.206, 16.922], [4.078, 3.755, 18.404], [3.4, 2.963, 14.728], [7.99, 7.116, 14.914], [5.226, 2.1, 19.833], [8.737, 1.571, 16.577], [0.021, 9.204, 14.926], [6.245, 7.019, 15.5], [10.031, 0.5, 15.866], [4.69, 1.79, 13.853], [6.972, 2.839, 17.461], [4.288, 4.077, 20.956], [8.763, 2.923, 15.234], [2.182, 6.189, 17.575], [1.37, 8.59, 11.738], [4.02, 3.096, 19.783], [6.98, 8.072, 17.181], [1.536, 4.99, 16.865], [1.329, 3.843, 17.875], [5.564, 8.766, 15.201], [4.659, 0.787, 16.591], [5.746, 4.372, 17.169], [5.512, 7.444, 19.381], [0.552, 7.612, 13.983], [2.694, 2.365, 20.029], [0.124, 5.409, 16.386], [5.811, 9.837, 16.813], [2.342, 1.763, 15.568]]}, "structure_after_r2SCAN": {"cell_angstrom": [10.5, 10.5, 30.0], "elements": "O O Si O O O O Si O O O Si O O O Si O Si Si O O O O O O O Si O Si Si O O O Si O O Si O Si O Si O O O O Si O O Si O Si O O O O Si O O Si O O Si Si O O Si Si O Si Si O O O Hf O Hf O Hf Hf Hf Hf Hf O O O O O Hf O O O O O O O Hf O Hf O Hf O Hf O O Hf O Hf O Hf O O O Hf O O O O Hf O O O O O Hf O Hf Hf O O O Hf O Hf O O O O Hf O Hf O O O O O O Ta O O Ta Ta Ta O O O O O O O P O P O O O Ta O O O O Ta O", "tags": "0111011001111001111101001101100101010000011001100000110001111011000011011112221212222212111212112221222111221211112221221212112112111111222221211111111111111111111111111111", "positions_angstrom": [[8.967, 6.445, 8.302], [7.061, 2.936, 13.249], [8.665, 3.007, 13.585], [5.02, 6.963, 9.681], [9.405, 0.626, 8.188], [9.852, 6.697, 11.91], [9.16, 4.795, 10.381], [9.169, 3.607, 6.433], [5.308, 5.463, 5.474], [4.432, 4.987, 11.886], [7.188, 0.362, 13.062], [0.845, 7.162, 12.409], [1.946, 9.46, 15.306], [7.286, 8.563, 8.065], [1.901, 3.538, 7.714], [8.741, 0.307, 12.504], [8.725, 0.131, 10.872], [2.098, 4.389, 9.102], [9.754, 10.364, 9.623], [2.728, 9.235, 9.559], [4.008, 9.13, 7.554], [3.714, 4.664, 9.172], [6.119, 5.39, 7.906], [0.86, 5.498, 8.975], [5.53, 9.481, 10.632], [5.614, 5.794, 14.115], [3.455, 10.267, 8.55], [7.203, 5.459, 11.976], [1.971, 9.795, 10.858], [6.698, 5.622, 6.355], [3.082, 10.198, 5.392], [0.714, 0.182, 10.299], [2.336, 0.606, 7.726], [6.146, 1.625, 12.936], [7.866, 4.524, 6.008], [9.382, 1.776, 12.82], [9.377, 0.523, 6.561], [7.292, 7.122, 5.999], [1.704, 3.716, 6.112], [3.676, 7.601, 5.259], [1.979, 0.696, 6.131], [9.592, 9.727, 13.358], [5.565, 7.408, 12.123], [3.804, 6.419, 7.438], [4.608, 0.813, 9.072], [2.808, 4.627, 11.944], [5.573, 1.555, 11.415], [8.884, 2.026, 6.108], [8.414, 7.812, 8.976], [9.402, 3.874, 8.018], [4.685, 5.792, 8.63], [0.396, 0.261, 5.983], [2.059, 3.881, 10.669], [2.708, 3.564, 13.166], [2.661, 4.949, 5.549], [9.754, 5.168, 8.923], [0.123, 4.007, 5.75], [9.278, 4.397, 13.05], [5.7, 5.838, 12.497], [1.961, 5.996, 12.199], [7.512, 7.643, 10.33], [7.172, 8.71, 6.431], [8.836, 5.408, 11.845], [3.235, 0.222, 11.432], [8.358, 9.813, 6.062], [4.127, 9.036, 5.938], [3.829, 6.07, 5.856], [2.122, 2.226, 5.555], [5.923, 7.918, 10.632], [4.736, 0.396, 10.689], [5.762, 9.239, 5.765], [9.681, 8.772, 9.262], [7.446, 5.18, 16.463], [7.813, 2.881, 19.403], [4.197, 8.798, 17.316], [4.222, 9.183, 23.222], [0.721, 5.302, 24.702], [2.469, 1.347, 24.325], [3.982, 7.127, 18.392], [7.718, 3.939, 23.232], [5.963, 5.633, 20.636], [2.47, 6.599, 24.33], [9.46, 5.35, 22.75], [7.722, 7.747, 24.756], [9.458, 0.099, 22.738], [0.72, 7.745, 24.752], [10.021, 8.217, 16.366], [0.72, 3.936, 23.227], [7.638, 9.273, 21.1], [6.394, 9.774, 18.773], [2.192, 0.254, 18.375], [5.973, 8.069, 22.941], [0.632, 1.081, 20.454], [2.469, 5.348, 22.746], [0.588, 3.936, 21.09], [9.189, 6.434, 16.648], [7.718, 2.494, 24.754], [7.72, 9.185, 23.222], [9.466, 2.823, 22.938], [9.4, 5.439, 20.552], [9.469, 8.069, 22.938], [0.719, 9.184, 23.223], [7.714, 0.052, 24.696], [9.48, 3.951, 19.179], [7.737, 7.993, 19.217], [7.749, 6.64, 20.841], [9.466, 1.348, 24.324], [5.968, 2.822, 22.94], [2.354, -0.184, 20.295], [5.971, 5.351, 22.748], [2.69, 8.337, 19.554], [5.052, 3.498, 15.726], [0.714, 2.826, 19.484], [7.927, 1.22, 20.5], [4.221, 0.049, 24.695], [2.472, 2.82, 22.935], [0.72, 2.492, 24.747], [9.512, -0.117, 20.56], [5.967, 0.1, 22.736], [4.22, 7.744, 24.752], [7.699, 4.065, 21.137], [2.47, 8.07, 22.938], [9.002, 6.476, 18.634], [5.972, 6.598, 24.334], [2.563, 4.414, 15.714], [3.003, -0.06, 16.664], [5.968, 1.345, 24.325], [0.519, 6.51, 20.5], [4.256, 9.828, 21.037], [0.712, 0.052, 24.694], [6.105, 0.067, 20.593], [7.607, 0.171, 16.325], [2.218, 7.061, 21.011], [9.257, 9.28, 19.041], [6.547, 4.568, 19.05], [0.844, 9.165, 21.156], [7.717, 5.302, 24.712], [9.469, 6.6, 24.334], [4.217, 2.492, 24.754], [4.22, 3.936, 23.229], [2.467, 0.097, 22.742], [9.555, 1.706, 18.322], [4.22, 5.302, 24.704], [3.81, 6.131, 20.298], [5.14, 6.028, 16.945], [4.334, 3.553, 18.427], [3.544, 2.89, 14.732], [8.162, 6.914, 14.864], [5.493, 1.898, 19.853], [8.921, 1.468, 16.537], [0.165, 9.123, 14.907], [6.434, 6.84, 15.486], [10.224, 0.435, 15.779], [4.817, 1.708, 13.854], [7.201, 2.662, 17.457], [4.552, 3.867, 20.976], [8.883, 2.834, 15.199], [2.405, 6.045, 17.637], [1.414, 8.545, 11.719], [4.282, 2.889, 19.802], [7.234, 7.861, 17.178], [1.739, 4.871, 16.907], [1.552, 3.7, 17.889], [5.798, 8.605, 15.21], [4.915, 0.6, 16.576], [5.97, 4.192, 17.183], [5.767, 7.242, 19.399], [0.668, 7.526, 13.966], [2.959, 2.158, 20.047], [0.333, 5.314, 16.439], [6.056, 9.659, 16.819], [2.569, 1.642, 15.603]]}, "run_times": ["melt and quench of 2 cells with the learned potential PET-MAD, 64 runs (172 atoms): 3,131 to 8,071 s each on 4 vCPUs (AMD EPYC).", "r²SCAN relaxation, 128 runs (172 atoms): 114 to 1,486 s each on 16 vCPUs (AMD EPYC, Intel Xeon).", "HSE06 single point, 4 runs (172 atoms): 612 to 1,026 s each on 16 vCPUs (AMD EPYC, Intel Xeon)."]}